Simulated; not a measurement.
{"formula": "SrYMg2", "space_group": "P4/mmm", "property": "optical response and colour of a metal", "method": {"name": "r²SCAN", "program": "dft", "known_error": "In our tests on 21 metals, its reflectance near 633 nm missed the measured one by 4 percentage points in the median, but by 19 to 28 in copper, TiN and AuAl₂, and in an earlier test by 38 in VN."}, "notes": ["The spectrum is that of independent particles, without local fields or spin–orbit coupling. The free electrons' damping isn't calculated, but taken as 0.1 eV. The transitions between bands are smeared by 0.1 eV, and their lifetimes, which would smooth peaks and dips, are left out.", "A reflectance is a flat surface's at normal incidence, and the colour is that of its mirror reflection in daylight. They and ε are means over polarisations. The film is free-standing and has that mean ε, and the sunlight is AM1.5G. The sphere is far smaller than the wavelength, and a value for a range is a mean over photon energy. The dip is the lowest clear local minimum from 390 to 750 nm, and its place is only rough.", "These are the figures of the magnetic order that is given, and can change much with that order. The plasma energy and colour can be far off if the moments are false.", "The lowest plasmon is taken as the first energy at which ε₁ rises through zero with an ε₂ under 2, or under 5 if that zero is sharp. The strongest peak of energy loss can lie far higher. Over 8 eV ε₁ often grazes zero, so the plasmon can be many eV wide, and another zero could have counted. Its energy hasn't been tested against measurement."], "caution": "The crystal's structure or ground state is in some doubt; see the notes after the results.", "values": {"unscreened_plasma_energy_of_free_electrons_eV": 3.59, "least_unscreened_plasma_energy_over_polarisations_eV": 2.69, "polarisation_of_plasmon_and_onset": "across c", "lowest_plasmon_eV": 10.12, "interband_onset_eV": null, "reflectance_percent": {"450 nm": 52, "550 nm": 45, "633 nm": 51, "650 nm": 53}, "permittivity_at_633_nm": {"ε1": -3.6, "ε2": 9.5}, "dip_in_reflectance": {"wavelength_nm": 540, "reflectance_percent": 45}, "interband_ε2": {"0.5 eV": 58, "0.75 eV": 41, "1 eV": 21, "1.25 eV": 18, "1.5 eV": 15, "2 eV": 9.3, "3 eV": 7.7, "5 eV": 3.4}, "plasmonic_quality_−ε1/ε2_at_633_nm": 0.37, "colour_CIELAB": {"L*": 74, "a*": 5, "b*": -5, "C*": 7}, "sunlight_absorbed_by_an_opaque_piece_percent": 42, "daylight_through_a_10_nm_film_percent": 40, "width_of_hyperbolic_range_eV": 0.0, "absorption_of_a_small_sphere_in_water_um2_per_um3": {"400 to 700 nm": 26, "700 to 1350 nm": 8.2}, "mean_interband_ε2_from_800_to_2500_nm": 29}, "structure": {"cell": {"a": 3.982, "c": 8.055}, "sites": [["Sr", "1a", 0, 0, 0], ["Y", "1b", 0, 0, 0.5], ["Mg", "2h", 0.5, 0.5, 0.2844]], "relaxed_in": "r²SCAN", "starting_structure": "a calculated one from the Alexandria database"}, "ground_state": {"method": "r²SCAN", "program": "dft", "energy_above_hull_meV_per_atom": 35, "magnetic_order": "ferromagnetic", "kind_of_order_is_decided_in_this_method": false}, "notes_on_the_results": {"notes": ["The free electrons' plasma energy is 3.59 eV (4.0 across c and 2.7 along c). The plasmon is given for light polarised across c, where the crystal conducts best. With the transitions between bands, the lowest plasmon lies at 10.12 eV, where that polarisation's ε₁ rises through zero and ε₂, with the free electrons' part, is 0.21.", "For light polarised across c, the ε₂ of the transitions between bands is already over 1 at 0.3 eV, the lowest energy that is looked at, so no onset is given. A clear window, in which it stays under 1 just above the plasmon, is looked for only where the plasmon lies under 5 eV.", "At 633 nm, depending on the polarisation, it reflects 53% across c and 47% along c, a contrast of 6 points.", "The absorption of a small sphere of it in water has no strong, clear peak between 0.5 and 5 eV, but rises to 121 μm² per μm³ by 5 eV. The sphere's plasmon needs ε₁ near −3.5 and a small ε₂.", "From 0.3 eV, the lowest energy that is looked at, to 0.59 eV, ε₁ is negative for one polarisation and positive for another, and that is the widest of several such stretches. But to count as hyperbolic it has to be larger in size than ε₂ in both, and no such range is 0.05 eV wide. Within that stretch it comes nearest at 0.44 eV, where ε is −56 + 64i across c and 25 + 84i along c.", "The remaining notes are on the crystal's structure and ground state.", "The magnetic order is undecided, since a rougher run with opposed spins, which are slight within the atomic spheres, ended near or below parallel spins and wasn't followed up. DFT often gives a metal weak moments that the real one lacks, so this one's may not be real."]}, "run_times": {"this_property": ["r²SCAN single point with independent-particle optics (4 atoms, 1,690 k-points, 845-point k-mesh for the optics, 67 bands, k·p interpolation between the k-points, spin-polarised): 71 s on 4 vCPUs (AMD EPYC)."]}}